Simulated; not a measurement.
{"formula": "Zr2Fe2RhIrAl2", "space_group": "P-4m2", "property": "electric field gradients and quadrupole couplings", "method": {"name": "r²SCAN", "program": "dft", "known_error": "These runs use's own PAW data, which differ from the ground state's."}, "notes": ["The gradients are for atoms at rest. Vzz is the tensor's principal value of largest size. A coupling is the size of eQVzz/h, for the isotope's tabulated quadrupole moment Q (Stone, IAEA, INDC(NDS)-0833, 2021). A site's number counts its element's sites in the structure's order.", "Spin–orbit coupling is left out, which can move the gradients at and beside Ir. In our tests it moved some heavy elements' by next to nothing, and Bi's in Bi₂Se₃ by over half.", "The remaining notes are on the crystal's structure and ground state.", "r²SCAN puts the magnetic metals Cr, Fe and Co too low in energy beside many of their compounds, so one that has been made can seem unstable, most of all where that element is among its competing phases.", "In an intermetallic compound, boride, carbide or silicide of a transition metal, the gap in r²SCAN can be too wide as well as too narrow."], "caution": "Some of these results are doubtful; see the notes after them.", "structure": {"cell": {"a": 4.364, "c": 6.172}, "sites": [["Zr", "2g", 0, 0.5, 0.2472], ["Fe", "1a", 0, 0, 0], ["Fe", "1c", 0.5, 0.5, 0.5], ["Rh", "1b", 0.5, 0.5, 0], ["Ir", "1d", 0, 0, 0.5], ["Al", "2g", 0, 0.5, 0.7482]], "relaxed_in": "r²SCAN", "starting_structure": "a calculated one from the Open Quantum Materials Database"}, "values": {"sites": {"Zr": {"Vzz_1e21_V_per_m2": 1.57, "asymmetry": 0.93, "isotope": "91Zr", "quadrupole_coupling_size_MHz": 6.68, "highest_NQR_line_MHz": 1.79}, "Fe1": {"Vzz_1e21_V_per_m2": 0.44, "asymmetry": 0.0}, "Fe2": {"Vzz_1e21_V_per_m2": -0.47, "asymmetry": 0.0}, "Rh": {"Vzz_1e21_V_per_m2": 0.36, "asymmetry": 0.0}, "Ir": {"Vzz_1e21_V_per_m2": -0.75, "asymmetry": 0.0, "Vzz_axis": "along c", "isotope": "191Ir", "quadrupole_coupling_size_MHz": 14.7, "highest_NQR_line_MHz": 7.37}, "Al": {"Vzz_1e21_V_per_m2": 0.088, "asymmetry": 0.78, "isotope": "27Al", "quadrupole_coupling_size_MHz": 0.311, "highest_NQR_line_MHz": 0.085}}}, "ground_state": {"method": "r²SCAN", "program": "dft", "energy_above_hull_meV_per_atom": 127, "magnetic_order": "none"}, "notes_on_the_results": {"notes": ["By Löwdin's projections in the DFT code, Ir's d orbitals hold 8.02 electrons, and dxy + dx²−y² − (dxz + dyz)/2 − dz² is −0.01, with z along the axis of Vzz. These counts move charge from anions to cations, so they compare only between sites with like neighbours, and to about 0.03 electron. A positive imbalance makes Vzz more positive, but uneven p orbitals, which aren't counted, often outweigh it.", "The gradient at Ir is less sure than the known error says.", "Where the asymmetry is near 1, Vzz's sign and axis say little."]}, "run_times": {"this_property": ["r²SCAN single point with electric field gradients (8 atoms, 360 k-points): 26 s on 4 vCPUs (Intel Xeon).", "r²SCAN single point (8 atoms, 360 k-points): 17 s on 4 vCPUs (AMD EPYC).", "Together these used 2.9 vCPU-minutes."]}}